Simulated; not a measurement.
{"formula": "FeInIrO6", "space_group": "P-31c", "property": "dielectric response", "method": {"name": "r²SCAN+U (U = 2.5 eV on Fe) finite displacements for the vibrations and the Born charges, by forces and Berry phases, and HSE06 perturbation theory for the electronic permittivity, at 0 K, in its magnetic order and averaged over that order's domains", "program": "dft", "known_error": "In our tests of this method on magnetic insulators in which HSE06 gave a value, most of them with a U, the electronic permittivity was typically 5% from the measured one (12 crystals, whose mean errors reached 10%), and the static one typically 7% (15, many measured at room temperature, whose mean errors reached 21%), but no tested crystal had a moment on a 4d or 5d metal."}, "notes": ["Perturbation theory here doesn't take r²SCAN with spin, so the electronic permittivity is HSE06's, on the same structure.", "The remaining notes are on the crystal's structure and ground state.", "The ground state's band edges weren't searched for again with spin–orbit coupling, so its gap with that may be too wide. The ground state's two gaps alone don't show whether spin–orbit coupling has inverted the bands.", "The magnetic orders were compared without spin–orbit coupling, which is strong on Ir, and can change which is lowest.", "r²SCAN+U can choose the wrong magnetic order, or give one to a crystal that really has none."], "caution": "Some of these results are doubtful; see the notes after them.", "structure": {"cell": {"a": 5.203, "c": 8.589}, "sites": [["Fe", "2b", 0, 0, 0], ["In", "2c", "1/3", "2/3", 0.25], ["Ir", "2d", "2/3", "1/3", 0.25], ["O", "12i", 0.0318, 0.3521, 0.6244]], "relaxed_in": "r²SCAN+U (U = 2.5 eV on Fe)", "starting_structure": "a calculated one from the Alexandria database"}, "values": {"static_permittivity": null, "electronic_permittivity": null, "ionic_permittivity": null, "refractive_index": null, "principal_refractive_indices": null, "birefringence": null, "reflectance_below_the_gap": null, "electronic_polarisability_Å3_per_formula_unit": null, "static_permittivity_tensor": null, "electronic_permittivity_tensor": null, "born_charges_e": null, "infrared_active_frequencies_cm-1": null, "permittivity_that_each_adds": null, "other_optical_frequencies_cm-1": null, "highest_polar_longitudinal_frequency_cm-1": null}, "ground_state": {"method": "r²SCAN+U", "program": "dft", "energy_above_hull_meV_per_atom": 145, "magnetic_order": "antiferromagnetic", "kind_of_order_is_decided_in_this_method": false}, "notes_on_the_results": {"notes": ["The numbers that follow are only as calculated, and are too unsure to count as results. In r²SCAN+U the least direct gap is only 0.28 eV, under our limit of 0.3 eV, below which the response to a field may not be converged.", "Electronic permittivity ε∞, with the ions held: 9.91 in the plane of a and b and 9.82 along c, with a mean of 9.88. Well below the gap and above the vibrations, the mean gives a refractive index of 3.143, and the birefringence is 0.014, with the lower index for a field along c.", "Born charges in e, as means over directions: Fe +5.65 (principal values +5.16, +5.16 and +6.62), In +3.41 (principal values +1.39, +4.42 and +4.42), Ir +8.84, O −2.98 (principal values −5.27, −2.35 and −1.33).", "Static permittivity, with the ions free and the cell held: 38.3 in the plane of a and b and 60.9 along c, with a mean of 45.8. Of the 36.0 that the ions add to the mean permittivity, 10.2 comes from the vibration at 162 cm⁻¹ (kinetic energy 76% Fe and 19% O), 4.77 from that at 213 cm⁻¹ (59% Fe, 23% O and 14% Ir) and 3.88 from that at 80 cm⁻¹ (67% In and 24% Ir). The polar vibrations' mean frequency, weighted by what each adds and taken over inverse squares, is 161 cm⁻¹.", "Optical vibrations at Γ, without the longitudinal shift, run from 67 to 705 cm⁻¹, and number 51. The lowest optical vibration's kinetic energy is 77% In and 18% Ir, and the highest one's 100% O. With the field that a long polar wave brings, the polar vibrations reach 702 cm⁻¹ at most, so the highest frequency is still the 705 of one that isn't polar.", "Spin–orbit coupling may invert the bands, and these values, which leave it out, could then be far off.", "A comparison in PBEsol, with a U of 3.5 eV on Fe and 2.5 eV on Ir, on the crystal relaxed again, gave no result. In PBEsol+U the gap is only 0.09 eV, under our limit of 0.1 eV, below which the response to a field may not be converged. That relaxation, and any run in PBEsol with phonons or Berry phases, count in this record's times, but not in its values.", "The remaining notes are on the crystal's structure and ground state.", "The magnetic order is undecided, since the states that were compared may fill their orbitals differently.", "In its magnetic order, a distortion strains the crystal by up to 0.3% and shifts atoms by up to 0.02 Å, which is averaged out in the structure that is given.", "The crystal has moments on Ir, which has no U, and in our tests on such compounds so narrow a gap in r²SCAN+U was typically a seventh of HSE06's."]}, "run_times": {"this_property": ["r²SCAN+U finite-difference Γ-point phonons with their ground state (36 atoms, 90 k-points, spin-polarised): 16 min on 16 vCPUs (AMD EPYC).", "r²SCAN+U single point with Berry-phase polarisation, 28 runs (36 atoms, 140 k-points, spin-polarised): 30 s to 3.7 min each on 16 vCPUs, summing to 56 min.", "HSE06 single point (36 atoms, 24 k-points, spin-polarised): 12 min on 16 vCPUs (AMD EPYC).", "HSE06 DFPT permittivity and Born charges with their ground state (36 atoms, 24 k-points, further k-points of its own for the field's response, spin-polarised): 37 min on 32 vCPUs (Intel Xeon).", "PBEsol+U single point, 6 runs (36 atoms, 24 k-points, spin-polarised): 15 to 42 s each on 4 vCPUs (AMD EPYC), summing to 2.9 min.", "PBEsol+U single point, 2 runs (36 atoms, spin-polarised): 33 s (128 k-points) and 50 s (224 k-points) on 16 vCPUs (AMD EPYC).", "PBEsol+U search for the lowest filling of the orbitals (36 atoms, 12 k-points, spin-polarised, light settings): 2.0 min on 4 vCPUs (AMD EPYC).", "PBEsol+U relaxation (36 atoms, 54 k-points, spin-polarised, 6 steps): 31 s on 16 vCPUs (AMD EPYC).", "PBEsol+U single point with band energies, 3 runs (36 atoms, 224 k-points, spin-polarised): from 36 s (bands at 14 k-points) to 69 s (bands at 131 k-points) on 16 vCPUs (AMD EPYC), summing to 2.4 min.", "Together these used 44 vCPU-hours."]}}